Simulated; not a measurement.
{"formula": "Sr3Ce2ThAs6", "space_group": "C2/m", "property": "Bader charges", "method": {"name": "r²SCAN+rVV10, with Bader's analysis of the density", "program": "our DFT code", "known_error": "In our tests on over 100 crystals, our DFT code's and VASP's mean charges of an element differed by 0.01 e in the median, and by about 0.3 e at most, in perchlorates, where our DFT code's match a calculation with all the electrons."}, "notes": ["A Bader charge is not an oxidation state: in a salt it's usually smaller, and in an alloy it also counts how the atoms share the space.", "Our own script averages the atoms' charges, and gives any maximum of the density on a bond between two like atoms of a non-metal or metalloid to those atoms.", "The values leave out spin–orbit coupling.", "The remaining notes are on the crystal's structure and ground state.", "r²SCAN leaves the 4f electron of trivalent Ce at the Fermi level, which can make an insulator a metal. A partly filled 4f shell has several states in r²SCAN, and a calculation can end in one that is up to 0.1 eV per atom above the lowest."], "caution": "The crystal's structure or ground state is in some doubt; see the notes after the results.", "values": {"mean_charges_e": {"Sr": 1.43, "Ce": 1.68, "Th": 2.01, "As": -1.61}, "mean_basin_volumes_Å3": {"Sr": 19.9, "Ce": 20.8, "Th": 23.3, "As": 36.6}}, "structure": {"cell": {"a": 7.479, "b": 12.955, "c": 7.53, "beta": 109.34}, "sites": [["Sr", "2a", 0, 0, 0], ["Sr", "4g", 0, 0.3337, 0], ["Ce", "4h", 0, 0.1668, 0.5], ["Th", "2d", 0, 0.5, 0.5], ["As", "4i", 0.2372, 0, 0.7231], ["As", "8j", 0.2429, 0.3314, 0.7229]], "relaxed_in": "r²SCAN+rVV10", "starting_structure": "a calculated one from the Alexandria database"}, "ground_state": {"method": "r²SCAN+rVV10", "program": "our DFT code", "energy_above_hull_meV_per_atom": 1, "magnetic_order": "none"}, "notes_on_the_results": {"notes": ["The remaining notes are on the crystal's structure and ground state.", "At its size, the gap in r²SCAN+rVV10 is typically 20 to 40% too narrow, by our tests, and can be under half the real one.", "Its Ce comes out tetravalent, with no moment, which is doubtful in a compound without N, O, F or Cl: in our tests Ce was trivalent in all 30 such compounds that had a gap and a measured structure, though most of their formulas ask for that. So the real crystal, if it exists, may have moments on Ce, and then a narrower gap or none, whatever the method's usual error."]}, "run_times": {"this_property": ["Our DFT code, r²SCAN+rVV10 single point with Bader charges (12 atoms, 5×5×5 k-mesh): 44 s on 16 vCPUs (Intel Xeon)."]}}